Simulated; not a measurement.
{"formula": "FeRh5Ga2", "space_group": "I4/mmm", "property": "magnetic ground state among collinear orders", "method": {"name": "r²SCAN", "program": "dft", "known_error": "On metals of V to Ni other than oxides and halides in our tests, it told rightly whether a magnet has a net moment or is an antiferromagnet in 82 of 96, made strong magnets' net moments 14% too large on average, and gave moments to 13 of 22 that have no magnetic order. Its competing phases and elements may have used any of our builds. Put on one zero, their energies agreed within 0.13 meV per atom in nine of ten, but about one magnetic run in fifty ended in another state."}, "notes": ["The moments are spins alone, and a site's is that within a sphere whose radius is about 0.4 of its atom's shortest bond.", "A label such as Rh1 counts that element's sites, in the structure's order.", "The polarisation is averaged over about 0.1 eV.", "Moments that are too large can reverse the polarisation's sign, as they do in iron.", "r²SCAN puts the magnetic metals Cr, Fe and Co too low in energy beside many of their compounds, so one that has been made can seem unstable, most of all where that element is among its competing phases.", "In our tests r²SCAN made most magnetic metals' net moments too large, a few by over half. A weak moment can be several times too large, and even a large one may not be real."], "caution": "Some of these results are doubtful; see the notes after them.", "values": {"magnetic_order": "ferromagnetic", "kind_of_order_is_decided_in_this_method": false, "net_moment_μB_per_formula_unit": 4.62, "magnetisation_T": 0.5, "site_moments_μB": {"Fe": 3.48, "Rh1": 0.38, "Rh2": 0.24}, "spin_polarisation_at_fermi_level_percent": 38, "list_of_orders": [{"order": "parallel spins", "energy_meV_per_magnetic_atom": 0}, {"order": "spins opposed in none of the Fe–Fe pairs at 3.99 Å and half at 7.39 Å", "energy_meV_per_magnetic_atom": 9.8}, {"order": "spins opposed in none of the Fe–Fe pairs at 3.99 Å and all at 7.39 Å", "energy_meV_per_magnetic_atom": 16.1}, {"order": "spins opposed in half of the Fe–Fe pairs at 3.99 Å and half at 7.39 Å", "energy_meV_per_magnetic_atom": 70}, {"order": "spins opposed in all of the Fe–Fe pairs at 3.99 Å and half at 7.39 Å", "energy_meV_per_magnetic_atom": 104}]}, "structure": {"cell": {"a": 3.991, "c": 13.653}, "sites": [["Fe", "2a", 0, 0, 0], ["Rh", "2b", 0, 0, 0.5], ["Rh", "8g", 0, 0.5, 0.1311], ["Ga", "4e", 0, 0, 0.2491]], "relaxed_in": "r²SCAN", "starting_structure": "a calculated one from the Alexandria database"}, "ground_state": {"method": "r²SCAN", "program": "dft", "energy_above_hull_meV_per_atom": 77}, "notes_on_the_results": {"notes": ["By their coarse meshes of k-points, the list's energies can be several meV off.", "The magnetic order is undecided, since the lowest states are too close to rank with confidence. One of them has opposed spins and no net moment, and the values are for another.", "This is the lowest state found from seven collinear starts. The list's distances and energies, per Fe, are from rougher runs with fewer k-points, on the structure relaxed from parallel spins. With the two compared states relaxed and with the full k-points, the best other state lies 2.2 meV per Fe higher. The list leaves out the state without moments, which lies at +2143."]}}